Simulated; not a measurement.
{"formula": "Sc2CuAgSn2", "space_group": "P3m1", "property": "relaxed structure and formation energy", "method": {"name": "r²SCAN", "program": "dft", "known_error": "On alloys and other crystals with few anions or none in our tests, it missed measured formation enthalpies by 0.05 eV per atom and volumes by 1.5% on average. Its competing phases and elements may have used any of our builds. Put on one zero, their energies agreed within 0.13 meV per atom in nine of ten, but about one magnetic run in fifty ended in another state."}, "notes": ["A learned potential took the relaxation's first steps, and DFT finished it. No distortion of lower symmetry was looked for, except any that an order of spins or orbitals brings, so the crystal may be unstable against one.", "The values with spin–orbit coupling rest on a further run, with no atom moved. All the others leave it out.", "The hull is built from a list of measured and predicted phases of these elements, in the same method. Most of those were relaxed by a learned potential and then loosely by DFT, which in a few left the potential's cell as it was.", "In our tests the cohesive energies of 22 transition metals missed by 0.4 eV per atom on average, and a compound carries its elements' errors in proportion.", "The states at the Fermi level are averaged over about 0.1 eV.", "A label such as Sc1 counts that element's sites, in the structure's order.", "The formation energy is relative to hcp Sc (ferromagnetic in r²SCAN, unlike the real metal; the moments lower that metal by about 40 meV per Sc atom), fcc Cu, fcc Ag and grey Sn.", "Our list of phases has no other structure of this formula, so none was compared.", "r²SCAN puts grey tin, the reference for Sn, about 0.1 eV per atom too far below white tin, the metal (against the real difference in Mehl et al., arXiv:2010.07168). So a metal's formation energy can be about 0.1 eV too high for each Sn atom, as our fit to measured intermetallics also finds, with a wide scatter. That changes its energy above the hull only where elemental Sn is a competing phase."], "values": {"formation_energy_eV_per_atom": -0.531, "energy_above_hull_meV_per_atom": 23, "cohesive_energy_eV_per_atom": 4.09, "band_gap_eV": 0.0, "states_at_fermi_level_per_eV_per_atom": 0.16, "unenhanced_sommerfeld_coefficient_mJ_per_K2_per_mol_of_atoms": 0.37, "density_g_per_cm3": 6.79, "volume_Å3_per_atom": 20.32, "magnetic_order": "none", "formation_energy_with_spin_orbit_eV_per_atom": -0.532, "band_gap_with_spin_orbit_eV": 0.0, "states_at_fermi_level_with_spin_orbit_per_eV_per_atom": 0.16, "dimensions_of_bonding": 3, "is_polar": true, "nearest_neighbours_Å": {"Cu–Sn": 2.67, "Ag–Sn": 2.71, "Sc–Cu": 2.84, "Sc–Ag": 2.86}, "neighbours": {"Sc1": "3 Cu at 2.84 Å, 6 Sn (3 at 3.01 and 3 at 3.16 Å), 2 Sc at 3.44 and 3.56 Å and 3 Ag at 3.49 Å", "Sc2": "3 Ag at 2.86 Å, 6 Sn (3 at 3.05 and 3 at 3.29 Å), 2 Sc at 3.44 and 3.56 Å and 3 Cu at 3.45 Å", "Cu": "4 Sn (3 at 2.67 and 1 at 2.69 Å) and 6 Sc (3 at 2.84 and 3 at 3.45 Å)", "Ag": "4 Sn (3 at 2.71 and 1 at 2.84 Å) and 6 Sc (3 at 2.86 and 3 at 3.49 Å)", "Sn1": "1 Cu at 2.69 Å, 3 Ag at 2.71 Å and 6 Sc (3 at 3.01 and 3 at 3.29 Å)", "Sn2": "3 Cu at 2.67 Å, 1 Ag at 2.84 Å and 6 Sc (3 at 3.05 and 3 at 3.16 Å)"}, "lowest_mixture_of_other_formulas": [{"formula": "ScCuSn", "space_group": "F-43m", "share_of_atoms": 0.5, "formation_energy_eV_per_atom": -0.607, "structure_is_by_analogy": true}, {"formula": "ScAgSn", "space_group": "P6_3mc", "share_of_atoms": 0.5, "formation_energy_eV_per_atom": -0.499, "structure_is_by_analogy": true}], "energy_above_that_mixture_meV_per_atom": 23}, "structure": {"cell": {"a": 4.484, "c": 7.001}, "sites": [["Sc", "1a", 0, 0, 0], ["Sc", "1a", 0, 0, 0.4909], ["Cu", "1b", "1/3", "2/3", 0.1656], ["Ag", "1c", "2/3", "1/3", 0.666], ["Sn", "1b", "1/3", "2/3", 0.7808], ["Sn", "1c", "2/3", "1/3", 0.2597]], "relaxed_in": "r²SCAN", "before_relaxation": {"source": "a calculated one from the Open Quantum Materials Database", "space_group": "P3m1", "cell": {"a": 4.526, "c": 6.956}, "sites": [["Sc", "1a", 0, 0, 0], ["Sc", "1a", 0, 0, 0.4907], ["Cu", "1b", "1/3", "2/3", 0.1714], ["Ag", "1c", "2/3", "1/3", 0.673], ["Sn", "1b", "1/3", "2/3", 0.7796], ["Sn", "1c", "2/3", "1/3", 0.2593]]}}, "notes_on_the_results": {"notes": ["The ScAgSn in the mixture lies 9 meV per atom below a measured form, which is in space group Ima2 (COD 4307155).", "No lower state came from starting with parallel spins.", "It has no gap, as the valence and conduction bands overlap, by at least 0.61 eV.", "With spin–orbit coupling it has no gap, as the valence and conduction bands overlap by at least 0.61 eV. Without it there is none, as they overlap by at least 0.61 eV. The two overlaps come from different k-points, so a change in them needn't all be the coupling's."]}, "run_times": {"relaxation_and_ground_state": ["The learned potential PET-MAD, first guess at the structure, which DFT may not use (6 atoms): 16 s on 4 vCPUs (AMD EPYC).", "r²SCAN single point, 5 runs (6 atoms): from 7 s (288 k-points, light settings) to 18 s (847 k-points) on 4 vCPUs (AMD EPYC), summing to 60 s.", "r²SCAN relaxation (6 atoms, 450 k-points, 4 steps): 16 s on 4 vCPUs (AMD EPYC).", "r²SCAN single point with band energies, 2 runs (6 atoms, 450 k-points): 11 s (bands at 24 k-points) and 30 s (bands at 254 k-points) on 4 vCPUs (AMD EPYC).", "r²SCAN single point with band energies (6 atoms, 450 k-points, bands at 724 k-points): 21 s on 16 vCPUs (AMD EPYC).", "r²SCAN single point with density of states (6 atoms, 196 k-points, 1,568-point k-mesh for the density of states): 14 s on 4 vCPUs (AMD EPYC).", "r²SCAN+SOC single point with density of states (6 atoms, 196 k-points, 1,568-point k-mesh for the density of states): 20 s on 16 vCPUs (AMD EPYC).", "r²SCAN+SOC single point with band energies (6 atoms, 196 k-points, bands at 11 k-points): 19 s on 4 vCPUs (AMD EPYC).", "Together these used 22 vCPU-minutes."]}}